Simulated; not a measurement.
{"material": "amorphous Hf₅₉Zr₄₁ oxide", "nominal_atomic_percent": {"Hf": 19.67, "O": 66.67, "Zr": 13.67}, "how_its_cells_were_made": "The learned potential PET-MAD-S 1.6 cooled 6 melts of about 102 atoms (starting temperature 3900 to 4400 K) at 86 to 97 K/ps, with its pressure corrected to DFT's, to 45% of their starting temperature, and then to 300 K in a few ps. VASP, in r²SCAN+rVV10 without spin, then relaxed each glass's atoms and volume at 0 K. Springs kept the hot anions from pairing. So fast a quench leaves more disorder than a real glass has, and the composition may really crystallise or unmix.", "cell": "Number 2 of 6. One cell's values scatter about the glass's.", "atoms_in_the_cell": {"Hf": 20, "O": 68, "Zr": 14}, "structure": {"method": "A learned potential's quench, last relaxed in r²SCAN+rVV10 by our DFT code.", "cubic_cell_side_angstrom": 10.661, "positions_angstrom": {"Hf": [[5.6, 5.69, 5.76], [7.53, 7.62, 8.54], [4.56, 2.5, 5.5], [4.68, 6.76, 10.5], [3.08, 5.32, 7.84], [0.94, 10.52, 1.11], [8.88, 7.17, 5.06], [5.77, 1.08, 8.23], [1.53, 4.75, 0.58], [6.3, 1.96, 2.68], [2.23, 8.83, 9.26], [3.34, 10.07, 4.11], [0.43, 3.47, 7.09], [3.12, 6.43, 2.82], [6.08, 5.1, 2.66], [7.95, 3.6, 8.22], [4.58, 8.67, 7.02], [4.81, 3.42, 10.46], [9.35, 2.45, 1.38], [7.73, 10.17, 0.33]], "O": [[4.33, 4.23, 6.51], [6.36, 7.79, 10.13], [9.4, 10.42, 6.69], [9.19, 5.1, 4.9], [0.77, 1.7, 1.97], [6.05, 5.0, 0.5], [3.36, 5.6, 0.96], [4.19, 1.63, 9.46], [4.46, 5.5, 4.0], [5.14, 7.0, 2.06], [4.33, 5.0, 9.33], [3.91, 9.88, 8.55], [7.77, 8.86, 4.42], [5.08, 9.23, 5.04], [7.71, 1.22, 1.43], [7.91, 1.43, 8.54], [9.78, 6.85, 3.28], [7.11, 4.49, 6.52], [1.21, 5.6, 6.89], [9.78, 0.54, 0.22], [6.0, 9.7, 1.68], [1.12, 10.37, 8.17], [9.12, 2.75, 6.62], [8.42, 8.75, 1.53], [10.17, 4.44, 1.3], [9.5, 6.75, 10.27], [2.72, 9.23, 6.07], [6.34, 1.76, 6.3], [1.12, 7.94, 7.73], [1.69, 5.98, 4.24], [3.65, 7.33, 8.68], [9.77, 2.88, 3.48], [1.85, 3.96, 2.57], [6.09, 3.54, 4.31], [6.11, 3.04, 8.96], [0.71, 8.72, 10.58], [6.28, 9.91, 7.21], [4.77, 3.54, 2.12], [3.77, 6.73, 6.3], [3.88, 1.3, 6.92], [0.27, 9.29, 2.41], [7.65, 6.34, 1.9], [7.55, 5.59, 9.01], [1.36, 10.63, 4.38], [3.57, 8.47, 0.29], [5.14, 0.85, 4.06], [7.6, 3.63, 2.29], [2.98, 2.13, 4.17], [0.04, 8.19, 5.32], [8.54, 3.33, 10.35], [2.3, 3.42, 7.97], [6.14, 7.24, 7.1], [4.9, 1.5, 1.18], [2.92, 8.22, 3.64], [6.12, 10.61, 9.89], [0.98, 1.53, 6.3], [2.34, 0.15, 10.3], [0.79, 3.78, 5.12], [7.7, 1.33, 4.13], [2.95, 0.11, 2.14], [1.55, 5.71, 9.48], [6.87, 6.43, 4.31], [2.72, 3.12, 0.21], [8.55, 9.36, 9.26], [9.85, 4.58, 8.25], [1.16, 6.39, 1.78], [9.02, 7.17, 7.16], [0.31, 2.06, 8.78]], "Zr": [[0.61, 10.02, 6.2], [0.07, 4.97, 3.44], [3.05, 2.31, 2.08], [8.16, 5.24, 0.27], [0.89, 2.0, 4.27], [4.39, 10.38, 0.25], [10.55, 6.47, 8.46], [6.83, 8.1, 2.64], [1.82, 7.28, 5.68], [10.26, 7.73, 1.47], [8.12, 3.28, 4.99], [6.75, 10.52, 5.26], [2.37, 1.39, 8.46], [9.62, 0.48, 8.58]]}}, "density": {"method": "The volume that VASP's r²SCAN+rVV10 gave after the learned potential's quench.", "known_error": "It was 4% from the measured density (root mean square) in 45 oxide glasses and dense films.", "g_per_cm3": 8.13}, "thermal_conductivity": {"method": "Calculated by the harmonic theory of Allen and Feldman, in r²SCAN+rVV10 without spin, by our plane-wave PAW DFT code. That relaxed the cell's atoms again at its volume, to 0.003 eV/Å, and found its force constants by perturbation theory, at 500 eV and Γ. They were interpolated to 4×4×4 wavevectors, with the long-ranged forces of the Born charges. A mode's diffusivity sums its couplings to the others by the heat flux, and we gave that sum's delta function a Gaussian's standard deviation of 1.1 meV, which is four spacings of the lower half of the modes. The modes have Bose–Einstein statistics, and the structure is frozen at every temperature. Anharmonicity, the long free paths of sound waves, any electrons' heat and a film's interfaces are left out.", "known_error": "It usually reads low, and it failed its check on films. For about 55 bulk oxide glasses at room temperature, it gave a median 0.8 of the measured value, and 0.65 to 1.1 for eight in ten. About a quarter of those were measured as diffusivities, which we multiplied by our own heat capacities. For 19 oxide and nitride films the median was 0.8 too, but that range was 0.5 to 1.6, and it predicted the changes between one laboratory's films no better than assuming none. In–Zn and In–Ga–Zn oxides read 0.45 to 0.75, and no oxide of Hf or Zr could be checked. Other temperatures are nearly unchecked, and the cold values can be much lower still, as Si₃N₄'s was at 100 K.", "at_300_k_w_per_m_k": 0.915, "along_x_y_and_z_at_300_k_w_per_m_k": [0.909, 0.942, 0.895], "by_temperature_w_per_m_k": {"100 K": 0.438, "150 K": 0.619, "200 K": 0.753, "250 K": 0.848, "300 K": 0.915, "400 K": 0.998, "500 K": 1.04, "600 K": 1.07}}, "dielectric_response": {"method": "Perturbation theory in r²SCAN+rVV10 by our DFT code, on a shifted 2×2×2 mesh, with the ions' part from the harmonic modes at Γ. One soft mode can dominate that part in a cell.", "known_error": "These weren't themselves checked against measurements. In 356 oxide cells both constants were a median 2% above those of a method in VASP, whose static constant erred by about 25% against measured oxides. That one was 1.6 to 1.8 times too high for five of nine films with much La or Zr, and only 0.4 to 0.6 of the four highest measured constants, those of Nb₂O₅, SrTa₂O₆, LaLuO₃ and a bismuth borate.", "electronic_dielectric_constant": 4.7, "static_dielectric_constant": 23.9, "mean_born_charges_e": {"Hf": 5.09, "O": -2.56, "Zr": 5.16}}, "run_times": ["r²SCAN+rVV10 relaxation, perturbation theory with a field and Allen–Feldman sums in our DFT code (102 atoms): 774 s on 16 vCPUs (AMD EPYC)."]}